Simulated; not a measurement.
{"formula": "SiC", "space_group": "F-43m", "property": "point defect", "of": {"defect": "interstitial Al"}, "method": {"name": "r²SCAN supercell at one k-point, searched from several starting structures in PBEsol, corrected for its size, and set against HSE06's band edges, with the energies of the states that are stable or nearly so from a larger supercell of 144 atoms", "program": "VASP 6.6.1, with our DFT code for the band edges and the permittivity, and pydefect 0.10.1 for the correction", "known_error": "This sort of defect wasn't checked systematically, but donors' levels deeper than 0.1 eV were 0.4 eV from measured ones on average, and anion vacancies' 0.6 eV; formation energies were 0.5 eV off for Schottky and Frenkel pairs, nearly all in halides, and a like calculation of neutral oxygen vacancies was 0.8 eV off; those tests had no larger supercell."}, "notes": ["Charges from +3 to +1 were calculated, in a supercell of 72 atoms whose images lie 9.7 Å apart. There, at one mean-value k-point, away from Γ, VASP relaxed eleven defect structures with PBEsol, and then, with r²SCAN, the best at each charge that the defect held. A relaxation stops, often at its first step in the second functional, once it is predicted to gain under 4 meV more in the first or 8 meV in the second, and that gain is counted. One that runs out of steps may have up to 50 meV left. The size correction (after Kumagai and Oba) uses a static permittivity of 9.8.", "The remaining notes are on the crystal's structure and ground state.", "The gap in r²SCAN is typically 20 to 30% too narrow, by our tests."], "caution": "Some of these results are doubtful; see the notes after them.", "values": {"host_band_gap_eV": 2.23, "stable_charges": [3, 2, 1], "further_charges_may_be_stable": true, "transition_levels": [{"charges": "+3/+2", "above_valence_band_eV": 1.69, "below_conduction_band_eV": 0.54}, {"charges": "+2/+1", "above_valence_band_eV": null, "below_conduction_band_eV": null}], "formation_energy_with_fermi_level_at_valence_band_top_eV": {"+3": 1.03, "+2": 2.72, "+1": null}, "formation_energy_with_fermi_level_in_mid_gap_eV": 4.38, "growth_for_these_energies": {"favours_the_defect": "most", "chemical_potentials_from_elements_at_0_K_eV": {"Al": 0.0}, "in_equilibrium_with": ["elemental Al"]}, "unpaired_electrons": {"+3": 0, "+2": 1}}, "structure": {"cell": {"a": 4.356}, "sites": [["Si", "4a", 0, 0, 0], ["C", "4c", 0.25, 0.25, 0.25]], "relaxed_in": "r²SCAN", "starting_structure": "a measured one from the Crystallography Open Database"}, "ground_state": {"method": "r²SCAN", "program": "our DFT code", "energy_above_hull_meV_per_atom": 0, "magnetic_order": "none"}, "notes_on_the_results": {"notes": ["Aligned by the mean electrostatic potential, HSE06's valence-band top lies 0.50 eV below r²SCAN's, and its conduction-band bottom 0.01 eV above r²SCAN's, whose gap is 1.72 eV with the supercell's settings. Unless it is said below, a deep level stays put while those edges move, so its depth changes by that edge's shift.", "With r²SCAN, VASP also relaxed the states that are stable or nearly so in a larger supercell, of 144 atoms whose images lie 12.7 Å apart, and corrected them likewise. That changed their energies by −0.16 eV at +3 and −0.17 eV at +2. The results include those changes, while the structures, the relaxation that follows a capture and any other state's energy are the first cell's. Counting from the valence-band top, the first cell alone gave (+3/+2) at 1.70 eV; (+2/+1) not settled; (+1/0) not settled. A still larger cell might move the formation energy by up to as much again, either way.", "The level (+2/+1) isn't given: a further electron may well be held like the one before it, but this method can't show how deeply. It isn't known whether the defect can turn negative. At a charge of +2 the electron has a wide orbital made of the band's own states, so that electron's energy is counted from the conduction-band bottom, and moves with it from r²SCAN to HSE06.", "At a charge of +3, it has 4 C at 1.89 Å. At a charge of +2, with one unpaired electron, it has 4 C at 1.89 Å.", "The following capture's numbers are only for information, and aren't settled, since a carrier has a wide orbital, which so small a cell confines. At a charge of +2 the defect can capture a hole from the valence-band top, which frees 1.69 eV. The atoms then move, by 0.1 amu^½ Å in mass-weighted distance, and give 0.09 eV to phonons, so the emission peaks at 1.60 eV. Of that relaxation, 0.08 eV is the correction for the cell's size, mostly for the ions' polarisation beyond it. The motion and its forces are only those within the cell. They relax too little within the cell for the phonons' energy to be told from noise, but by a classical estimate the band is 0.16 eV wide at half its height at 300 K. As it came, that energy is 101 meV, for a Huang–Rhys factor of 0.9, which is only for information. The two states' parabolas cross 7.0 eV up, which is the classical barrier to capture without light. Any error in HSE06's gap passes into these energies.", "These further numbers aren't settled. By r²SCAN's own states, at +3, +2 and +1, (+2/+1) lies 1.59 eV inside the conduction band. A carrier in a wide orbital is counted from its band edge there, and moves with it from r²SCAN to HSE06. The energy of so spread an electron depends on the cell. At its one k-point, the perfect crystal's lowest empty level lies 0.70 eV above the conduction-band bottom.", "Whether a charge more negative than +1 is stable isn't known, since that turns on an energy that this method can't give.", "These numbers aren't settled, and are only for information. With the Fermi level at the valence-band top, the formation energy came out at 4.78 eV or less at a charge of +1 and 6.97 eV or less at 0. A bound isn't a run's energy, but that of the next charge with a weakly bound carrier added.", "The size correction reaches 2.6 eV in the first supercell, so the energy at a charge of +3 is less sure. Each charge's spin was chosen at a k-point that splits degenerate levels, and in PBEsol unless another came close there, so a higher one may be the true one. Only its likeliest places were calculated, so a lower one may have been missed. Only the nearest neighbours are listed, so longer bonds may be left out.", "The functionals r²SCAN and HSE06 agree that this defect can turn positive (a donor level), but not on its charges: in r²SCAN it is stable at a charge of +3, +2 and +1; in HSE06 at +3, +2, +1 and 0. A level counts here however deep it is, and needn't dope the crystal. In r²SCAN a state at a disputed charge isn't counted, so that difference may not be real. Further charges may be stable in each. The defect has no settled list of charges in DD-RSH-CAM. No level has a value in two of them. These results aren't independent: each hybrid starts from r²SCAN's structures and spins and tries no other charge, and r²SCAN takes HSE06's band edges.", "Across a series of dopants between the atoms in this crystal, r²SCAN, HSE06 and DD-RSH-CAM agree on the trend of the levels that all three give as values. Among 9 dopants, 35 pairs of those levels have the same charges and lie at least 5% of the gap apart in some functional, and all three put 35 of these pairs in the same order. That leaves out any level that one of them doesn't settle, on which they may agree less. On whether a dopant can turn positive, negative, both or neither anywhere in the gap, they agree for 9 of the 9 whose stable charges all three give."]}, "run_times": {"this_property": ["Our DFT code, r²SCAN single point (2 atoms, 432 k-points): 3 s on 4 vCPUs (AMD EPYC).", "Our DFT code, HSE06 single point with band energies (2 atoms, 432 k-points, bands at 1 k-point): 4 s on 16 vCPUs (AMD EPYC).", "Our DFT code, r²SCAN single point with band energies (2 atoms, 10×10×10 k-mesh, bands at 4 k-points): 3 s on 4 vCPUs (AMD EPYC).", "Our DFT code, r²SCAN DFPT Γ-point phonons, permittivity and Born charges with their ground state (2 atoms, 432 k-points, further k-points of its own for the field's response): 5 s on 4 vCPUs (AMD EPYC).", "pydefect, finite-size charge corrections, 18 runs: 2 to 3 s each on 4 vCPUs, summing to 41 s.", "Its runs, timed or not, include those on the perfect crystal, and any on an element, but not those behind its hull of competing phases."]}}